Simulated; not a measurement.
{"formula": "Ca2Mg15In2", "space_group": "R-3m", "property": "plasma frequency and Fermi velocity", "method": {"name": "r²SCAN", "program": "The DFT code and BoltzTraP2 26.3.1", "known_error": "In our tests on 28 metals, its plasma frequencies missed the measured ones by 13% in the median and were mostly too high, most of all in the magnets Fe and FeSn, at 1.7 and 2.6 times the measured."}, "notes": ["BoltzTraP2 interpolated the bands from 7391 irreducible k-points. The sums over the Fermi surface are at 300 K, without spin–orbit coupling. The plasma frequency is Drude's, unscreened. All electrons are taken to have one mean free path λ, which isn't calculated. Correlations that make electrons heavier are left out."], "values": {"plasma_frequency_eV": 3.52, "rms_fermi_velocity_1e5_m_per_s": 5.75, "resistivity_times_mean_free_path_1e-16_ohm_m2": 24.8, "lowest_plasma_frequency_eV": 3.32, "highest_plasma_frequency_eV": 3.87, "resistivity_times_mean_free_path_along_best_axis_1e-16_ohm_m2": 20.6, "resistivity_times_mean_free_path_along_worst_axis_1e-16_ohm_m2": 27.5}, "structure": {"cell": {"a": 10.313, "c": 15.286}, "sites": [["Ca", "6c", 0, 0, 0.3283], ["Mg", "9d", 0.5, 0, 0.5], ["Mg", "18f", 0.3036, 0, 0], ["Mg", "18h", 0.1649, 0.8351, 0.4885], ["In", "6c", 0, 0, 0.0998]], "relaxed_in": "r²SCAN", "starting_structure": "a calculated one from the Alexandria database"}, "ground_state": {"method": "r²SCAN", "program": "dft", "energy_above_hull_meV_per_atom": 57, "magnetic_order": "none"}, "notes_on_the_results": {"notes": ["The plasma frequency is 3.32 eV in the ab plane and 3.87 along c, with a root mean square of 3.52. On their own k-mesh, these sums have 0.35 states per eV and atom at the Fermi level.", "The resistivity times λ is 27.5 × 10⁻¹⁶ Ω m² in the ab plane and 20.6 along c, with a harmonic mean of 24.8."]}, "run_times": {"this_property": ["r²SCAN single point with band energies, 17 runs (19 atoms, 108 k-points): from 11 s (bands at 144 k-points) to 3.9 min (bands at 1,848 k-points) on 16 vCPUs, summing to 16 min.", "BoltzTraP2, band interpolation and Boltzmann transport, 6 runs (19 atoms): from 3 s (7 bands, 26 irreducible k-points) to 88 s (8 bands, 2,891 irreducible k-points) on 4 vCPUs (AMD EPYC), summing to 1.9 min.", "BoltzTraP2, band interpolation and Boltzmann transport (19 atoms, 8 bands, 7,391 irreducible k-points): 4.3 min on 32 vCPUs (AMD EPYC).", "Together these used 6.8 vCPU-hours."]}}